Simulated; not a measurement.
{"fragment": "AlCl3", "formula": "AlCl3", "covered_by": "F*, 21 in the cell, or 15.0 a nm²", "face": "Al₃Ti(110)", "about": "Part of a network of reactions for the thermal atomic layer deposition of Al3Ti on itself. The slab was cut from the crystal at rev-vdW-DF2's lattice (a = 3.833, c = 8.610 Å), and is 8.1 Å thick, with its lowest 57% of atoms held and Al outermost. In rev-vdW-DF2 it had the lowest surface energy of 23 endings of 9 low-index faces that aren't polar, each in its smallest cell, at chemical potentials midway between those of the film's equilibria with its two neighbouring solids. In rev-vdW-DF2's tests of this slab with Cl, CO and an adatom, a finer k-mesh than the energies' moved an energy of adsorption by up to 0.03 eV (1.9%), a wider cell (where the site was the same) by 0.007 eV (0.5%), and more held layers by 0.07 eV (4.5%), where the percentages are of those energies' mean size.", "method": "Plane-wave PAW DFT in our DFT code. rev-vdW-DF2 made the structures and vibrations, from starts that learned potentials proposed, and r²SCAN+rVV10, optB88-vdW and RPBE are single points on those structures. optB88-vdW is close kin to rev-vdW-DF2, so their agreement shows little. RPBE has no dispersion, so it binds large fragments too weakly, to the slab and to each other. A star marks what is adsorbed. Energies are electronic, with no zero-point energy unless they say so. PET-MAD ran with D3 dispersion. The slab is Al66Ti18, with its lowest 48 atoms held, in a cell of 1.40 nm² by 27.5 Å, with a dipole correction. Its k-mesh is 2×2 shifted for structures and 3×3 shifted for energies, which are extrapolated from a Gaussian smearing of 0.2 eV. Each energy had a search for lower electronic states. rev-vdW-DF2's also tested for a magnet, and the other methods have spin only where it found one. In a bond or a structure the slab's atoms are marked (s) and the layer's (l), and z is from the slab's highest atom under the layer alone. Atoms count as bonded within 1.22 times the sum of their covalent radii plus 0.1 Å, and hollows of different stacking aren't told apart. Wavenumbers are with the slab held still, so by the reduced mass the stretch of a bond to one of its atoms is too low, by up to about half where that atom is much the lighter. The layer is held still too, so the stretch of a heavy atom's bond to one of its light atoms can be several times too low. The layer's copies are spectators, and whatever the equation names is added to them. Every structure has that same count, which stay whole on the slab but are arranged anew, and its energy is taken against the layer alone, as its own search arranged it, which needn't be the lowest way. What is added can squeeze the spectators into the rest of a small cell, which can cost more than on a wide face at this coverage. Only a metal atom that is added, bare or in a complex, may bond to spectators, and not if one of its ligands is their like. Any other bond to one counts as another species, and so as another step. Whether such a layer would form, or last at a process's temperature, isn't tested here.", "the_layer_alone_in_rev-vdW-DF2": {"copies_by_their_bonds": {"F to 2 Al": 16, "F to 1 Al and 1 Ti": 4, "F to 2 Al and 1 Ti": 1}, "it_rebuilds_the_face": "It moves atoms of the slab by up to about 1.3 Å."}, "known_errors": ["Against 9 binding energies of H, O and small molecules on Ru, Rh and Ir, derived from measurements, the mean absolute error was 0.33 eV (29% of the mean size) in rev-vdW-DF2, 0.49 (43%) in r²SCAN+rVV10, 0.33 (29%) in optB88-vdW and 0.29 (25%) in RPBE. In rev-vdW-DF2, all of them were too strong. RPBE's error is mostly that of NH₃ and two alkanes, which it binds too weakly or not at all. In rev-vdW-DF2, 7 differences between them of over 0.2 eV (0.61 on average) were 25% off, and 100% had the right sign. So rev-vdW-DF2 missed our pass mark (0.2 eV and 25%, with differences under 50% off and 85% right in sign). Trends between faces are barely tested. No measured case had a halogen, a precursor or a large ligand, or was on Mo or a compound.", "In all 26 whole reactions that were checked against tabulated enthalpies (of metal halides, carbonyls and RuO₄), all four methods put the way from the gaseous precursor to the film too far uphill, by a mean 1.6 to 1.9 eV a molecule (47% to 57% of the mean size). Their spread doesn't show this error, and how it's shared among the steps is unknown.", "That check is of clean faces. Among spectators only two values were checked, water's binding among O on Ru and CO's barrier to burning among O on Rh (with 0.44 of a layer, against the measured 0.5), and the mean absolute error was 0.18 eV (20% of the mean size) in rev-vdW-DF2, 0.33 (37%) in r²SCAN+rVV10, 0.18 (21%) in optB88-vdW and 0.27 (30%) in RPBE. These are too few for a pass.", "A lower arrangement may exist. A fragment that is no step's reactant has seldom had such a start.", "Of 161 random states and tops on covered faces, a search twice as long from another seed found one lower by over 0.1 eV for 29 (18%), by 1.12 eV at most, and only a higher one for 25. It found one for 1 of the 2 that had none.", "In 14 random cases with no spin in the narrower cells, VASP's r²SCAN+rVV10 gave the saddles' heights over their two ends within 0.008 eV of this program's on average (1.0% of their mean size), and 0.04 eV at worst."], "search": "The learned potential PET-MAD relaxed 112 starts, and then 96 changes to the lowest. The starts brought the free molecule down onto the layer or into a hole in it, or took its poses from the clean face, so a lower form may lie behind a barrier. Some were set aside, as one of the slab's atoms left its site (18 starts); it broke up (2 starts). Another learned potential relaxed the lowest again. DFT relaxed 6 of the proposed structures.", "reaction": "AlCl3(g) → AlCl3*", "its_energy_eV": {"covered": {"rev-vdW-DF2": -1.06, "r²SCAN+rVV10": -1.24, "optB88-vdW": -1.27, "RPBE": -0.4, "range": "0.87 eV, 88% of their mean size (0.21 eV without RPBE)", "signs": "agree"}, "clean": {"rev-vdW-DF2": -2.06, "r²SCAN+rVV10": -2.14, "optB88-vdW": -2.05, "RPBE": -1.22}}, "rise_from_the_clean_face_eV": {"rev-vdW-DF2": 1.0, "r²SCAN+rVV10": 0.91, "optB88-vdW": 0.78, "RPBE": 0.82, "range": "0.22 eV, 25% of their mean size (0.22 eV without RPBE)", "signs": "agree"}, "in_rev-vdW-DF2": {"bonded": "no bond to the slab; Al to a spectator's F", "bonded_on_the_clean_face": "Al to 4 Al and 1 Ti; Cl to 1 Al (×2)", "bonds_to_the_slab_Å": "none, and the nearest contact is 3.56 Å", "own_bonds_Å": {"Al1–Cl2": 2.13, "Al1–Cl3": 2.11, "Al1–Cl4": 2.12}, "bader_charge_e": 0.02, "bader_charges_e": {"Al1": 2.43, "Cl2": -0.8, "Cl3": -0.8, "Cl4": -0.8}, "work_function_eV": {"the_layer_alone": 4.74, "with_it": 5.91}, "wavenumbers_cm-1": "30 33 37 88 91 101 155 157 290 395 531 554", "to_the_nearest_spectators_Å": ["Al1–F(l) 1.85", "Cl4–F(l) 3.26", "Cl2–F(l) 3.29"], "structure_Å": "Al1 0.00 0.00 3.04; Cl2 -1.74 1.20 2.78; Cl3 -0.17 -1.58 4.42; Cl4 1.84 1.07 3.02; F(l) 0.10 -0.90 1.42; F(l) 4.56 0.90 1.24; F(l) -2.58 1.91 -0.32"}, "notes": ["AlCl3* is bound differently on the clean face (Al to 4 Al and 1 Ti; Cl to 1 Al (×2)), so the two faces' values are of unlike states."], "doubts": ["Some of these results are doubtful; see the notes after them."], "notes_on_the_results": {"doubts": ["AlCl3*, with the layer, moves an atom of the slab by about 1.59 Å, so it doesn't simply lie on the face as that was cut.", "In rev-vdW-DF2 1 of 6 starts of AlCl3* didn't stay as they were. The lowest of those moved an atom of the surface by 1.9 Å, 0.31 eV above the given state."]}, "run_times": ["a search for a fragment's layers with the learned potential PET-MAD (114 atoms): 4,804 s on 16 vCPUs (AMD EPYC).", "anneals by molecular dynamics, and relaxations with a learned potential, and not DFT (105 atoms): 137 s on one shared H100.", "relaxations with a learned potential, and not DFT, 2 runs (105 to 109 atoms): 2 to 3 s each on one shared H100.", "rev-vdW-DF2 relaxation of a slab in our DFT code, 11 runs (105 to 109 atoms): 61 to 457 s each on 16 vCPUs (AMD EPYC, Intel Xeon).", "rev-vdW-DF2 single point on a slab in our DFT code, with a search for lower electronic states, 6 runs (105 to 109 atoms): 20 to 513 s each on 16 vCPUs (AMD EPYC, Intel Xeon).", "a search for a fragment's poses with the learned potential PET-MAD (88 atoms): 512 s on 16 vCPUs (AMD EPYC).", "a search for a fragment's poses among spectators with the learned potential PET-MAD (109 atoms): 1,270 s on 16 vCPUs (AMD EPYC).", "r²SCAN+rVV10 single point on a slab in our DFT code, with a search for lower electronic states, 3 runs (105 to 109 atoms): 120 to 362 s each on 16 vCPUs (AMD EPYC, Intel Xeon).", "optB88-vdW single point on a slab in our DFT code, with a search for lower electronic states, 3 runs (105 to 109 atoms): 43 to 96 s each on 16 vCPUs (AMD EPYC, Intel Xeon).", "RPBE single point on a slab in our DFT code, with a search for lower electronic states, 3 runs (105 to 109 atoms): 32 to 46 s each on 16 vCPUs (AMD EPYC).", "rev-vdW-DF2 force constants of an adsorbate by finite differences in our DFT code (109 atoms): 264 s on 16 vCPUs (AMD EPYC)."]}